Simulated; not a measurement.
{"step": "cyclo[C(C(C)(CH3))CCC(CH)CHCH]* → cyclo[C(C(C)(CH3))CCC(C)CHCH]* + H*", "face": "Ru(0001)", "about": "Part of a network of reactions for the thermal atomic layer deposition of Ru on itself. The slab was cut from the crystal at rev-vdW-DF2's lattice (a = 2.711, c = 4.276 Å), and is 6.4 Å thick, with its lowest 50% of atoms held. In rev-vdW-DF2's tests of this slab with Cl, CO and an adatom, a finer k-mesh than the energies' moved an energy of adsorption by up to 0.01 eV (0.5%), a wider cell (where the site was the same) by 0.01 eV (0.6%), and more held layers by 0.07 eV (3.3%), where the percentages are of those energies' mean size.", "method": "Plane-wave PAW DFT in our DFT code. rev-vdW-DF2 made the structures and vibrations, from starts that learned potentials proposed, and r²SCAN+rVV10, optB88-vdW and RPBE are single points on those structures. optB88-vdW is close kin to rev-vdW-DF2, so their agreement shows little, and RPBE has no dispersion, so it binds large fragments too weakly. A star marks what is adsorbed. Each fragment is alone in its cell on a clean face, where a film that grows is crowded and rough. Energies are electronic, with no zero-point energy unless they say so. The slab is Ru100, with its lowest 50 atoms held, in a cell of 1.59 nm² by 25 Å, with a dipole correction. Its k-mesh is 2×2 shifted for structures and 3×3 shifted for energies, which are extrapolated from a Gaussian smearing of 0.2 eV. Each energy had a search for lower electronic states. rev-vdW-DF2's also tested for a magnet, and the other methods have spin only where it found one. Wavenumbers are with the slab held still, so by the reduced mass the stretch of a bond to one of its atoms is too low, by up to about half where that atom is much the lighter. Reactants and products are each at their lowest found, and apart, from runs that aren't among those timed here. Atoms count as bonded within 1.22 times the sum of their covalent radii plus 0.1 Å, and hollows of different stacking aren't told apart.", "search": "The learned potential PET-MAD began 18 scans and 40 guesses with the bonds half made, and refined the lowest, which it also tried at 24 other places. Another learned potential climbed from 32 copies of the lowest tops. DFT tried 3 of the lowest paths, and a lower one may exist. Moves between sites and conformers are taken to be faster than the step. One calculator jumped between all these structures, which is the likely cause of any warning on its trajectory's energy.", "known_errors": ["Against 15 barriers of small molecules on Ru, Rh, Ir and NiAl, derived from measurements (three are those of functionals that match molecular beams, one of them RPBE), the mean absolute error was 0.41 eV (46% of the mean size) in rev-vdW-DF2, 0.50 (55%) in r²SCAN+rVV10, 0.35 (39%) in optB88-vdW and 0.16 (18%) in RPBE. On average rev-vdW-DF2 put the 7 from the gas 0.56 eV (77%) too low, the 5 splittings on the surface 0.29 eV (31%) too low and the 3 recombinations 0.28 eV (22%) too high. In rev-vdW-DF2, 29 differences between them of over 0.2 eV (0.87 on average) were 58% off, and 86% had the right sign. So rev-vdW-DF2 missed our pass mark (0.2 eV and 25%, with differences under 50% off and 85% right in sign). RPBE met it. Trends between faces are barely tested. No measured case had a halogen, a precursor or a large ligand, or was on Mo or a silicide.", "A random 162 steps were searched again on PET-MAD alone, about three times as hard and from another seed. In rev-vdW-DF2 its top was over 0.1 eV lower (about 14% of a typical barrier) in 24, and that much higher in 11. Only 10 of the lower ones were converged saddles that lead to the products, and those were at most 0.5 eV lower.", "As a test of the program alone, VASP made r²SCAN+rVV10 single points on the same structures for 1099 steps of smaller fragments without spin. Its barriers differed from our DFT code's by a mean 0.004 eV (0.6% of their mean size), and by at most 0.03."], "outcome": "The top is a saddle that was converged on DFT's forces, with a negative curvature along its mode. DFT relaxations from its two sides gave the structures before and after it. Those could stop at 0.05 eV/Å, so either may be a shelf and no true minimum.", "top_above_the_reactants_eV": {"rev-vdW-DF2": 0.55, "r²SCAN+rVV10": 0.53, "optB88-vdW": 0.59, "RPBE": 0.54, "range": "0.06 eV, 11% of their mean size (0.06 eV without RPBE)"}, "reaction_energy_eV": {"rev-vdW-DF2": -0.05, "r²SCAN+rVV10": -0.11, "optB88-vdW": -0.01, "RPBE": -0.04, "range": "0.10 eV, of values near zero (0.10 eV without RPBE)", "signs": "too near zero to tell"}, "rates": {"about": "By transition-state theory, at kT/h over the highest in free energy of the top and the two sides, with no tunnelling, diffusion or count of equivalent paths. Where two fragments meet, a constant is per site, and is to be multiplied by both coverages. The adsorbate's atoms vibrate harmonically on a rigid slab, with imaginary modes and those under 50 cm⁻¹ raised to that, which understates the entropy of what is loosely bound.", "°C": [200, 300, 400], "forward": {"rev-vdW-DF2_zero_point_change_to_the_top_eV": -0.13, "rev-vdW-DF2_prefactor_over_the_top_at_300_°C_per_s": "1.6e+13", "log10_rate_constant_per_s": {"rev-vdW-DF2": [8.6, 9.5, 10.1], "r²SCAN+rVV10": [8.8, 9.7, 10.2], "optB88-vdW": [8.3, 9.2, 9.8], "RPBE": [8.7, 9.6, 10.2], "range": [0.5, 0.5, 0.4], "range_without_RPBE": [0.5, 0.5, 0.4]}}, "backward": {"rev-vdW-DF2_zero_point_change_to_the_top_eV": -0.02, "rev-vdW-DF2_prefactor_over_the_top_at_300_°C_per_s": "1.2e+13", "log10_rate_constant_per_s": {"rev-vdW-DF2": [6.8, 8.0, 8.8], "r²SCAN+rVV10": [6.4, 7.6, 8.5], "optB88-vdW": [6.9, 8.0, 8.8], "RPBE": [7.0, 8.1, 8.9], "range": [0.6, 0.5, 0.4], "range_without_RPBE": [0.5, 0.4, 0.3]}}}, "in_rev-vdW-DF2": {"apart": {"cyclo[C(C(C)(CH3))CCC(CH)CHCH]*": "C to 3 Ru; C to 1 Ru (×2); C to 2 Ru (×3)", "cyclo[C(C(C)(CH3))CCC(C)CHCH]*": "C to 3 Ru (×2); C to 1 Ru (×2); C to 2 Ru", "H*": "H to 3 Ru"}, "along_the_path": {"before": {"eV_against_the_top_on_the_structures_mesh": -0.27, "parting_C11–H12_Å": 1.15, "bonded": "C to 3 Ru (×2); C to 1 Ru (×2); C to 2 Ru"}, "top": {"eV_against_the_top_on_the_structures_mesh": 0.0, "parting_C11–H12_Å": 1.57, "bonded": "C to 3 Ru (×2); C to 1 Ru (×2); C to 2 Ru; H to 1 Ru"}, "after": {"eV_against_the_top_on_the_structures_mesh": -0.58, "parting_C11–H12_Å": 3.1, "bonded": "C to 3 Ru (×2); C to 1 Ru (×2); C to 2 Ru; H to 3 Ru"}}, "at_the_top": {"bonds_to_the_slab_Å": {"C1–Ru(s)": [1.94, 2.07, 2.1], "C8–Ru(s)": [2.03], "C9–Ru(s)": [2.07, 2.2], "C10–Ru(s)": [2.4], "C11–Ru(s)": [2.0, 2.0, 2.17], "H12–Ru(s)": [1.68]}, "own_bonds_Å": {"C1–C2": 1.42, "C2–C3": 1.49, "C2–C7": 1.42, "C7–C8": 1.43, "C8–C9": 1.4, "C9–C10": 1.46, "C10–C11": 1.43, "C10–C13": 1.44, "C7–C15": 1.43, "C13–C15": 1.37}, "bader_charge_e": -1.28, "bader_charges_e": {"C1": -0.48, "C2": -0.0, "C3": 0.03, "C7": 0.0, "C8": -0.19, "C9": -0.27, "C10": -0.02, "C11": -0.44, "C13": -0.01, "C15": -0.01}, "work_function_eV": {"clean": 5.29, "with_it": 4.7}, "d_band_centre_of_the_bonded_atoms_when_clean_eV": -1.46, "largest_move_of_a_slab_atom_Å": 0.21, "wavenumbers_cm-1": "797i 74 108 131 141 192 236 280 329 340 356 403 418 441 456 487 535 579 597 624 660 698 749 776 871 917 958 980 988 1041 1098 1202 1237 1282 1304 1335 1347 1357 1412 1425 1445 1492 1782 2928 2984 3007 3075 3093", "structure_Å": "C1 0.00 0.00 1.30; C2 0.14 0.49 2.62; C3 -0.99 0.99 3.46; H4 -1.10 0.35 4.35; H5 -0.80 2.02 3.82; H6 -1.93 0.98 2.90; C7 1.51 0.50 2.98; C8 2.32 -0.11 1.98; C9 3.63 0.33 1.72; C10 3.93 1.64 2.28; C11 4.56 2.46 1.30; H12 4.55 3.97 1.77; C13 3.27 2.06 3.49; H14 3.65 2.93 4.02; C15 2.11 1.44 3.88; H16 1.56 1.80 4.75; Ru(s) -1.24 -0.80 0.04; Ru(s) 1.58 -0.77 0.21; Ru(s) 0.22 1.69 0.06; Ru(s) 4.37 -0.72 0.09; Ru(s) 2.98 1.64 0.07; Ru(s) 5.83 1.58 0.03; Ru(s) 4.34 4.05 0.10"}}, "notes": ["Whatever has over nine atoms other than H is in a wider cell than the rest. Each energy is taken against its own cell's clean slab."], "run_times": ["a search for a fragment's poses with the learned potential PET-MAD (116 atoms): 1,350 s on 16 vCPUs (AMD EPYC).", "a search for a step's saddles with the learned potential PET-MAD (116 atoms): 846 s on 16 vCPUs (AMD EPYC).", "rev-vdW-DF2 search for a saddle and its ends in our DFT code, with the learned potential PET-MAD choosing the steps, 2 runs (116 atoms): 1,431 to 1,793 s each on 16 vCPUs (AMD EPYC).", "rev-vdW-DF2 relaxation of a slab in our DFT code (100 atoms): 82 s on 16 vCPUs (AMD EPYC).", "rev-vdW-DF2 single point on a slab in our DFT code, with a search for lower electronic states, 3 runs (100 to 116 atoms): 47 to 1,412 s each on 16 vCPUs (AMD EPYC).", "r²SCAN+rVV10 single point on a slab in our DFT code, with a search for lower electronic states, 2 runs (100 to 116 atoms): 266 to 499 s each on 16 vCPUs (AMD EPYC).", "optB88-vdW single point on a slab in our DFT code, with a search for lower electronic states, 2 runs (100 to 116 atoms): 78 to 185 s each on 16 vCPUs (AMD EPYC).", "RPBE single point on a slab in our DFT code, with a search for lower electronic states, 2 runs (100 to 116 atoms): 54 to 152 s each on 16 vCPUs (AMD EPYC).", "searches for saddles and their ends with a learned potential, and not DFT (116 atoms): 21 s on one shared H100.", "rev-vdW-DF2 force constants of an adsorbate by finite differences in our DFT code, 3 runs (116 atoms): 1,377 to 1,877 s each on 16 vCPUs (AMD EPYC)."]}